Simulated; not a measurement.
{"step": "Rh(acac)(CO)* → Rh(acac)* + CO*", "abbreviations": {"acac": "acetylacetonate, C5H7O2"}, "face": "MnP-type RhSi(011)", "about": "Part of a network of reactions for the thermal atomic layer deposition of RhSi on itself. The slab was cut from the crystal at rev-vdW-DF2's lattice (a = 5.570, b = 3.107, c = 6.393 Å), and is 7.0 Å thick, with its lowest 50% of atoms held and Si outermost. In rev-vdW-DF2 it had the lowest surface energy of 38 endings of 9 low-index faces that aren't polar, each in its smallest cell, at chemical potentials midway between those of the film's equilibria with its two neighbouring solids. In rev-vdW-DF2's tests of this slab with Cl, CO and an adatom, a finer k-mesh than the energies' moved an energy of adsorption by up to 0.02 eV (1.2%), and more held layers by 0.05 eV (3.8%), where the percentages are of those energies' mean size. The film is taken to be this form of the crystal, though it may grow in another, or be amorphous.", "method": "Plane-wave PAW DFT in our DFT code. rev-vdW-DF2 made the structures and vibrations, from starts that learned potentials proposed, and r²SCAN+rVV10, optB88-vdW and RPBE are single points on those structures. optB88-vdW is close kin to rev-vdW-DF2, so their agreement shows little, and RPBE has no dispersion, so it binds large fragments too weakly. A star marks what is adsorbed. Each fragment is alone in its cell on a clean face, where a film that grows is crowded and rough. Energies are electronic, with no zero-point energy unless they say so. The slab is Rh48Si48, with its lowest 48 atoms held, in a cell of 1.58 nm² by 25 Å, with a dipole correction. Its k-mesh is 2×2 shifted for structures and 2×2 shifted for energies, which are extrapolated from a Gaussian smearing of 0.2 eV. Each energy had a search for lower electronic states. rev-vdW-DF2's also tested for a magnet, and the other methods have spin only where it found one. Wavenumbers are with the slab held still, so by the reduced mass the stretch of a bond to one of its atoms is too low, by up to about half where that atom is much the lighter. Reactants and products are each at their lowest found, and apart, from runs that aren't among those timed here. Atoms count as bonded within 1.22 times the sum of their covalent radii plus 0.1 Å, and hollows of different stacking aren't told apart.", "search": "The learned potential PET-MAD began 18 scans and 40 guesses with the bonds half made, and refined the lowest, which it also tried at 24 other places. Another learned potential climbed from 32 copies of the lowest tops. A second search began from a low pose of Rh(acac)(CO)* that DFT had relaxed, and DFT also tried pulling that apart. DFT tried 4 of the lowest paths, and a lower one may exist. Moves between sites and conformers are taken to be faster than the step. One calculator jumped between all these structures, which is the likely cause of any warning on its trajectory's energy.", "known_errors": ["Against 15 barriers of small molecules on Ru, Rh, Ir and NiAl, derived from measurements (three are those of functionals that match molecular beams, one of them RPBE), the mean absolute error was 0.41 eV (46% of the mean size) in rev-vdW-DF2, 0.50 (55%) in r²SCAN+rVV10, 0.35 (39%) in optB88-vdW and 0.16 (18%) in RPBE. On average rev-vdW-DF2 put the 7 from the gas 0.56 eV (77%) too low, the 5 splittings on the surface 0.29 eV (31%) too low and the 3 recombinations 0.28 eV (22%) too high. In rev-vdW-DF2, 29 differences between them of over 0.2 eV (0.87 on average) were 58% off, and 86% had the right sign. So rev-vdW-DF2 missed our pass mark (0.2 eV and 25%, with differences under 50% off and 85% right in sign). RPBE met it. Trends between faces are barely tested. No measured case had a halogen, a precursor or a large ligand, or was on Mo or a silicide.", "In all 26 whole reactions that were checked against tabulated enthalpies (of metal halides, carbonyls and RuO₄), all four methods put the way from the gaseous precursor to the film too far uphill, by a mean 1.6 to 1.9 eV a molecule (47% to 57% of the mean size). Their spread doesn't show this error, and how it's shared among the steps is unknown.", "A random 162 steps were searched again on PET-MAD alone, about three times as hard and from another seed. In rev-vdW-DF2 its top was over 0.1 eV lower (about 14% of a typical barrier) in 24, and that much higher in 11. Only 10 of the lower ones were converged saddles that lead to the products, and those were at most 0.5 eV lower.", "As a test of the program alone, VASP made r²SCAN+rVV10 single points on the same structures for 1099 steps of smaller fragments without spin. Its barriers differed from our DFT code's by a mean 0.004 eV (0.6% of their mean size), and by at most 0.03."], "outcome": "The top is a saddle that was converged on DFT's forces, with a negative curvature along its mode. DFT relaxations from its two sides gave the structures before and after it. Those could stop at 0.05 eV/Å, so either may be a shelf and no true minimum. It's the highest point of a path of several stages, not all of which DFT followed.", "top_above_the_reactants_eV": {"rev-vdW-DF2": 0.88, "r²SCAN+rVV10": 1.06, "optB88-vdW": 0.85, "RPBE": 0.95, "range": "0.21 eV, 22% of their mean size (0.21 eV without RPBE)"}, "reaction_energy_eV": {"rev-vdW-DF2": 0.31, "r²SCAN+rVV10": 0.45, "optB88-vdW": 0.3, "RPBE": 0.35, "range": "0.15 eV, 43% of their mean size (0.15 eV without RPBE)", "signs": "agree"}, "rates": {"about": "By transition-state theory, at kT/h over the highest in free energy of the top and the two sides, with no tunnelling, diffusion or count of equivalent paths. Where two fragments meet, a constant is per site, and is to be multiplied by both coverages. The adsorbate's atoms vibrate harmonically on a rigid slab, with imaginary modes and those under 50 cm⁻¹ raised to that, which understates the entropy of what is loosely bound.", "°C": [200, 300, 400], "forward": {"rev-vdW-DF2_zero_point_change_to_the_top_eV": -0.03, "rev-vdW-DF2_prefactor_over_the_top_at_300_°C_per_s": "6.3e+11", "log10_rate_constant_per_s": {"rev-vdW-DF2": [2.7, 4.3, 5.4], "r²SCAN+rVV10": [0.7, 2.7, 4.0], "optB88-vdW": [3.0, 4.6, 5.6], "RPBE": [1.9, 3.6, 4.9], "range": [2.3, 1.9, 1.6], "range_without_RPBE": [2.3, 1.9, 1.6]}}, "backward": {"rev-vdW-DF2_zero_point_change_to_the_top_eV": -0.02, "rev-vdW-DF2_prefactor_over_the_top_at_300_°C_per_s": "4.5e+12", "log10_rate_constant_per_s": {"rev-vdW-DF2": [6.8, 7.8, 8.6], "r²SCAN+rVV10": [6.3, 7.4, 8.2], "optB88-vdW": [6.9, 8.0, 8.7], "RPBE": [6.4, 7.5, 8.3], "range": [0.6, 0.6, 0.5], "range_without_RPBE": [0.6, 0.6, 0.5]}}}, "in_rev-vdW-DF2": {"apart": {"Rh(acac)(CO)*": "Rh to 4 Rh and 2 Si; O to 1 Si (×2)", "Rh(acac)*": "Rh to 3 Rh and 2 Si; O to 1 Si (×2)", "CO*": "C to 2 Rh"}, "along_the_path": {"before": {"eV_against_the_top_on_the_structures_mesh": -0.85, "parting_Rh1–C16_Å": 1.97, "bonded": "Rh to 4 Rh and 2 Si; O to 1 Si (×2); C to 1 Rh"}, "top": {"eV_against_the_top_on_the_structures_mesh": 0.0, "parting_Rh1–C16_Å": 4.04, "bonded": "Rh to 4 Rh and 2 Si; O to 1 Si (×2); C to 2 Rh"}, "after": {"eV_against_the_top_on_the_structures_mesh": -0.54, "parting_Rh1–C16_Å": 5.19, "bonded": "Rh to 3 Rh and 2 Si; O to 1 Si (×2); C to 1 Rh"}}, "at_the_top": {"bonds_to_the_slab_Å": {"Rh1–Si(s)": [2.36, 2.44], "Rh1–Rh(s)": [2.72, 2.77, 2.78, 3.08], "O7–Si(s)": [1.73], "O15–Si(s)": [1.69], "C16–Rh(s)": [2.03, 2.23]}, "own_bonds_Å": {"C2–C6": 1.49, "C6–O7": 1.33, "Rh1–C8": 2.22, "C6–C8": 1.41, "Rh1–C10": 2.24, "C8–C10": 1.44, "C10–C11": 1.5, "C10–O15": 1.4, "C16–O17": 1.17}, "bader_charge_e": -1.88, "bader_charges_e": {"Rh1": -0.21, "C2": 0.01, "C6": 0.63, "O7": -1.34, "C8": -0.08, "C10": 0.46, "C11": 0.05, "O15": -1.32, "C16": 0.83, "O17": -1.1}, "work_function_eV": {"clean": 4.84, "with_it": 4.56}, "d_band_centre_of_the_bonded_atoms_when_clean_eV": -2.06, "largest_move_of_a_slab_atom_Å": 0.35, "wavenumbers_cm-1": "99i 76 89 101 111 122 128 143 167 179 190 200 203 219 304 324 334 351 359 397 431 465 554 598 607 799 838 889 966 995 1000 1011 1094 1200 1243 1314 1349 1353 1402 1406 1417 1427 1489 1846 2891 2919 2960 2996 3038 3040 3059", "structure_Å": "Rh1 0.00 0.00 0.96; C2 -1.80 -2.70 2.73; H3 -2.34 -3.02 1.83; H4 -2.31 -1.84 3.17; H5 -1.83 -3.55 3.44; C6 -0.37 -2.41 2.39; O7 0.29 -3.44 1.85; C8 0.24 -1.21 2.80; H9 -0.36 -0.62 3.50; C10 1.52 -0.65 2.47; C11 2.09 0.43 3.34; H12 2.65 -0.03 4.17; H13 2.80 1.05 2.77; H14 1.31 1.08 3.75; O15 2.52 -1.46 1.92; C16 1.49 3.75 1.10; O17 1.67 3.46 2.22; Si(s) 0.00 0.43 -1.44; Rh(s) 0.25 2.73 -0.46; Rh(s) 0.64 -1.88 -0.98; Rh(s) -2.01 -0.89 -0.64; Rh(s) 2.24 0.71 -0.53; Si(s) -1.78 1.43 0.34; Si(s) 0.38 -4.01 0.22; Si(s) 2.77 -1.51 0.24; Rh(s) 1.78 5.11 -0.38"}}, "run_times": ["a search for a fragment's poses with the learned potential PET-MAD (113 atoms): 1,084 s on 16 vCPUs (AMD EPYC).", "a search for a step's saddles with the learned potential PET-MAD, 2 runs (113 atoms): 2,222 to 2,476 s each on 16 vCPUs (AMD EPYC 9755, Intel Xeon).", "rev-vdW-DF2 search for a saddle and its ends in our DFT code, with the learned potential PET-MAD choosing the steps, 4 runs (113 atoms): 1,603 to 6,480 s each on 16 vCPUs (AMD EPYC 9755, Intel Xeon).", "rev-vdW-DF2 relaxation of a slab in our DFT code (96 atoms): 34 s on 16 vCPUs (AMD EPYC).", "rev-vdW-DF2 single point on a slab in our DFT code, with a search for lower electronic states, 3 runs (96 to 113 atoms): 30 to 821 s each on 16 vCPUs (AMD EPYC, AMD EPYC 9755).", "r²SCAN+rVV10 single point on a slab in our DFT code, with a search for lower electronic states, 2 runs (96 to 113 atoms): 138 to 254 s each on 16 vCPUs (AMD EPYC, Intel Xeon 6975P-C).", "optB88-vdW single point on a slab in our DFT code, with a search for lower electronic states, 2 runs (96 to 113 atoms): 26 to 120 s each on 16 vCPUs (AMD EPYC, AMD EPYC 9755).", "RPBE single point on a slab in our DFT code, with a search for lower electronic states, 2 runs (96 to 113 atoms): 19 to 90 s each on 16 vCPUs (AMD EPYC, AMD EPYC 9755).", "searches for saddles and their ends with a learned potential, and not DFT (113 atoms): 30 s on one shared H100.", "rev-vdW-DF2 force constants of an adsorbate by finite differences in our DFT code, 3 runs (113 atoms): 1,246 to 1,966 s each on 16 vCPUs (AMD EPYC 9755, Intel Xeon Platinum 8488C)."]}